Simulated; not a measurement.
{"formula": "Cs4NpF10", "space_group": "I4/m", "property": "magnetic ordering temperature, exchange couplings and magnons", "method": {"name": "r²SCAN+U (U = 1 eV on Np) fit to collinear orders' energies, with a classical Monte Carlo", "program": "The DFT code and UppASD 6.0.2", "known_error": "Our tests had too few crystals with such spins to give its error."}, "notes": ["These values belong to the calculated collinear order, which may well not be the real one, and another order would have others.", "The couplings are from the energies of collinear orders, with the relaxed crystal held. 6 runs were made, in cells of up to 30 atoms. The k-meshes have 24 to 36 points.", "The Curie–Weiss temperature is much rougher than an ordering temperature, and can have the wrong sign where couplings compete.", "With the same couplings, quantum spins S would have mean-field and Curie–Weiss temperatures (S + 1)/S times as large as these classical ones.", "With a U the couplings and magnons may still be too strong. Classical spins order too low, which can hide that in the temperature.", "The remaining notes are on the crystal's structure and ground state.", "The ground state's moments on neptunium are the spins alone, without the orbital moments that spin–orbit coupling brings. The real moments on neptunium, and their order, may be quite different, or they may vanish.", "r²SCAN+U can choose the wrong magnetic order, or give one to a crystal that really has none."], "caution": "Some of these results are doubtful; see the notes after them.", "values": {"curie_temperature_K": null}, "structure": {"cell": {"a": 10.209, "c": 6.766}, "sites": [["Cs", "8h", 0.1952, 0.4068, 0], ["Np", "2a", 0, 0, 0], ["F", "4d", 0, 0.5, 0.25], ["F", "16i", 0.0824, 0.1484, 0.1811]], "relaxed_in": "r²SCAN+U (U = 1 eV on Np)", "starting_structure": "a calculated one from the Alexandria database"}, "ground_state": {"method": "r²SCAN+U", "program": "dft", "energy_above_hull_meV_per_atom": 0, "magnetic_order": "ferromagnetic", "kind_of_order_is_decided_in_this_method": false}, "notes_on_the_results": {"notes": ["The fit is too poor for any of the figures below to be given as a value. Such a misfit comes from couplings of more than two spins, from orbitals that are filled differently in different orders, or from longer couplings than could be fitted.", "They are fitted to E = −Σ J e·e over pairs of unit vectors, so a positive J favours parallel spins. There are 2 couplings, out to 8.0 Å, which take in those of longer bonds. Of the couplings, 1 is too small to tell from none, and taken as none. The fit misses the energies by 0.02 meV per spin, where those energies span 0.11 meV per spin. The spins are Np 1.0 μB, by the orders' net moments. Spin–orbit coupling is left out, and the functional describes the f moments of Np badly, so what follows may be far from the truth.", "The chief couplings in meV, each with the first atom's number of such neighbours: Np–Np +0.01 (8 at 7.97 Å).", "All of one atom's couplings add up to: Np +0.11 meV.", "In the model this order is stable against every small turn, so no spiral, canting or other order lies lower.", "In a classical Monte Carlo (UppASD) it orders at 0.32 K, against 0.41 K in mean field. The Curie–Weiss temperature is +0.41 K for these classical spins.", "Magnons, by UppASD's linear spin-wave theory without anisotropy: their band is 0.43 meV wide, and the stiffness D of ħω = Dq² is 2.1 meV Å², the geometric mean of three principal values that run from 1.2 to 2.8. That is an exchange stiffness A of 0.00 pJ/m.", "The remaining notes are on the crystal's structure and ground state.", "The magnetic order is undecided, since the lowest states are too close to rank with confidence."]}, "run_times": {"this_property": ["r²SCAN+U single point, 6 runs (30 atoms, spin-polarised): from 32 s (24 k-points) to 65 s (36 k-points) on 16 vCPUs (Intel Xeon), summing to 4.9 min.", "UppASD, classical Heisenberg Monte Carlo temperature scan with the model's ground state and spin waves (1 spin and 4 couplings per cell, supercells of some thousands of spins): 18 s on 16 vCPUs (Intel Xeon).", "Together these used 83 vCPU-minutes."]}}